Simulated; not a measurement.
{"formula": "Ga7Al3", "space_group": "P-1", "property": "electric field gradients and quadrupole couplings", "method": {"name": "r²SCAN", "program": "dft", "known_error": "In our tests on 74 crystals, 83 quadrupole couplings of various elements lay typically 10% from the measured ones, and within 25% four times in five, though small ones can be far off."}, "notes": ["The gradients are for atoms at rest. Vzz is the tensor's principal value of largest size. A coupling is the size of eQVzz/h, for the isotope's tabulated quadrupole moment Q (Stone, IAEA, INDC(NDS)-0833, 2021). A site's number counts its element's sites in the structure's order.", "The remaining notes are on the crystal's structure and ground state.", "The crystal's structure is within 0.1 Å of space group C2/m."], "caution": "Some of these results are doubtful; see the notes after them.", "values": {"sites": {"Ga1": {"Vzz_1e21_V_per_m2": -5.17, "asymmetry": 0.39, "isotope": "69Ga", "quadrupole_coupling_size_MHz": 21.4, "highest_NQR_line_MHz": 11.0}, "Ga2": {"Vzz_1e21_V_per_m2": 4.56, "asymmetry": 0.93, "isotope": "69Ga", "quadrupole_coupling_size_MHz": 18.9, "highest_NQR_line_MHz": 10.7}, "Ga3": {"Vzz_1e21_V_per_m2": -7.23, "asymmetry": 0.66, "isotope": "69Ga", "quadrupole_coupling_size_MHz": 29.9, "highest_NQR_line_MHz": 16.0}, "Ga4": {"Vzz_1e21_V_per_m2": -4.77, "asymmetry": 0.44, "isotope": "69Ga", "quadrupole_coupling_size_MHz": 19.7, "highest_NQR_line_MHz": 10.2}, "Al1": {"Vzz_1e21_V_per_m2": -0.38, "asymmetry": 0.71, "Vzz_axis": "at 75° to its shortest bond (to Ga)", "isotope": "27Al", "quadrupole_coupling_size_MHz": 1.35, "highest_NQR_line_MHz": 0.374}, "Al2": {"Vzz_1e21_V_per_m2": 0.37, "asymmetry": 0.73, "Vzz_axis": "at 81° to its shortest bond (to Ga)", "isotope": "27Al", "quadrupole_coupling_size_MHz": 1.33, "highest_NQR_line_MHz": 0.367}}}, "structure": {"cell": {"a": 2.887, "b": 5.496, "c": 11.792, "alpha": 107.25, "beta": 83.44, "gamma": 89.73}, "sites": [["Ga", "1a", 0, 0, 0], ["Ga", "2i", 0.2945, 0.5765, 0.4144], ["Ga", "2i", 0.1191, 0.1023, 0.7931], ["Ga", "2i", 0.5743, 0.608, 0.8194], ["Al", "1c", 0, 0.5, 0], ["Al", "2i", 0.2891, 0.0678, 0.408]], "relaxed_in": "r²SCAN", "starting_structure": "a calculated one from the Alexandria database"}, "ground_state": {"method": "r²SCAN", "program": "dft", "energy_above_hull_meV_per_atom": 102, "magnetic_order": "none"}, "notes_on_the_results": {"notes": ["At Al1, a coarser mesh of k-points changes the gradient by 10%.", "By Löwdin's projections, Al1's p orbital along the axis of Vzz holds 0.65 electrons, and the two across it 0.63 each on average; Al2's p orbital along the axis of Vzz holds 0.62 electrons, and the two across it 0.65 each on average. These counts move charge from anions to cations, so they compare only between sites with like neighbours, and to about 0.03 electron. In our tests an imbalance of under 0.2 electron followed the gradient poorly.", "At Ga1, Ga2, Ga3 and Ga4, a coarser mesh of k-points may change the gradient by up to a quarter, or by 0.04 × 10²¹ V/m² where it is small.", "Where the asymmetry is near 1, Vzz's sign and axis say little.", "The remaining notes are on the crystal's structure and ground state.", "The crystal's relaxation moved far from the starting structure."]}, "run_times": {"this_property": ["r²SCAN single point with electric field gradients, 2 runs (10 atoms): 31 s (1,100 k-points) and 57 s (2,448 k-points) on 16 vCPUs.", "r²SCAN single point (10 atoms, 560 k-points): 21 s on 16 vCPUs (AMD EPYC).", "Together these used 29 vCPU-minutes."]}}